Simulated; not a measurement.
{"formula": "Mn3Pt12Zn", "space_group": "P4/mmm", "property": "relaxed structure and formation energy", "method": {"name": "r²SCAN", "program": "our DFT code", "known_error": "On magnetic metals in our tests, it missed measured formation enthalpies by 0.08 eV per atom and volumes by 2% on average. Its competing phases and elements may have used any of our builds. Put on one zero, their energies agreed within 0.13 meV per atom in nine of ten, but about one magnetic run in fifty ended in another state."}, "notes": ["A learned potential took the relaxation's first steps, and DFT finished it. No distortion of lower symmetry was looked for, except any that an order of spins or orbitals brings, so the crystal may be unstable against one.", "The values with spin–orbit coupling rest on a further run, with no atom moved and the spins started along c. All the others leave it out. In our tests on six compounds, our DFT code and VASP differed by 0.01 eV per atom on average in the coupling's effect on the formation energy.", "The hull is built from a list of measured and predicted phases of these elements, in the same method. Most of those were relaxed by a learned potential and then loosely by DFT, which in a few left the potential's cell as it was.", "In our tests the cohesive energies of 22 transition metals missed by 0.4 eV per atom on average, and a compound carries its elements' errors in proportion.", "The states at the Fermi level are averaged over about 0.1 eV.", "A label such as Mn1 counts that element's sites, in the structure's order.", "The formation energy is relative to antiferromagnetic δ-Mn (lower in r²SCAN than its usual form), fcc Pt and hcp Zn.", "Our list of phases has no other structure of this formula, so none was compared.", "r²SCAN can give a metal moments that are too large, or that the real one lacks, and can choose the wrong order."], "values": {"formation_energy_eV_per_atom": -0.481, "energy_above_hull_meV_per_atom": 0, "cohesive_energy_eV_per_atom": 5.44, "band_gap_eV": 0.0, "states_at_fermi_level_per_eV_per_atom": 0.75, "unenhanced_sommerfeld_coefficient_mJ_per_K2_per_mol_of_atoms": 1.76, "density_g_per_cm3": 17.92, "volume_Å3_per_atom": 14.89, "magnetic_order": "ferromagnetic", "kind_of_order_is_decided_in_this_method": true, "net_moment_μB_per_formula_unit": 13.54, "formation_energy_with_spin_orbit_eV_per_atom": -0.457, "band_gap_with_spin_orbit_eV": 0.0, "states_at_fermi_level_with_spin_orbit_per_eV_per_atom": 0.78, "dimensions_of_bonding": 3, "is_polar": false, "nearest_neighbours_Å": {"Pt–Pt": 2.75, "Pt–Zn": 2.75, "Mn–Pt": 2.76}, "neighbours": {"Mn1 and Mn2": "12 Pt at 2.76 to 2.77 Å [cuboctahedron]", "Pt1, Pt3 and Pt4": "4 Mn at 2.76 to 2.77 Å and 8 Pt at 2.76 to 2.77 Å [cuboctahedron]", "Pt2": "8 Pt at 2.75 Å and 4 Zn at 2.76 Å [cuboctahedron]", "Pt5": "8 Pt (2 at 2.75 and 6 at 2.76 Å), 2 Zn at 2.75 Å and 2 Mn at 2.76 Å [cuboctahedron]", "Zn": "12 Pt (8 at 2.75 and 4 at 2.76 Å) [cuboctahedron]"}, "shortest_distances_of_other_pairs_Å": {"Mn–Zn": 3.89, "Mn–Mn": 3.91, "Zn–Zn": 3.91}, "lowest_mixture_of_other_formulas": [{"formula": "MnPt3", "space_group": "Pm-3m", "share_of_atoms": 0.5, "formation_energy_eV_per_atom": -0.515, "structure_is_from": "the Materials Project"}, {"formula": "MnPt6Zn", "space_group": "P4/mmm", "share_of_atoms": 0.5, "formation_energy_eV_per_atom": -0.447, "structure_is_from": "Alexandria"}], "energy_above_that_mixture_meV_per_atom": 0}, "structure": {"cell": {"a": 3.905, "c": 15.618}, "sites": [["Mn", "1a", 0, 0, 0], ["Mn", "2g", 0, 0, 0.2512], ["Pt", "1c", 0.5, 0.5, 0], ["Pt", "1d", 0.5, 0.5, 0.5], ["Pt", "2h", 0.5, 0.5, 0.2507], ["Pt", "4i", 0, 0.5, 0.1253], ["Pt", "4i", 0, 0.5, 0.3756], ["Zn", "1b", 0, 0, 0.5]], "relaxed_in": "r²SCAN", "before_relaxation": {"source": "a calculated one from the Alexandria database", "space_group": "P4/mmm", "cell": {"a": 3.927, "c": 15.722}, "sites": [["Mn", "1a", 0, 0, 0], ["Mn", "2g", 0, 0, 0.2512], ["Pt", "1c", 0.5, 0.5, 0], ["Pt", "1d", 0.5, 0.5, 0.5], ["Pt", "2h", 0.5, 0.5, 0.2501], ["Pt", "4i", 0, 0.5, 0.1251], ["Pt", "4i", 0, 0.5, 0.3745], ["Zn", "1b", 0, 0, 0.5]]}}, "notes_on_the_results": {"notes": ["The relaxed crystal is itself among the listed phases, one from Alexandria."]}, "run_times": {"relaxation_and_ground_state": ["The learned potential PET-OMat, first guess at the structure, which DFT may not use (16 atoms): 14 s on 4 vCPUs (AMD EPYC).", "Our DFT code, r²SCAN single point, 4 runs (16 atoms, spin-polarised): from 16 s (32 k-points) to 70 s (200 k-points, light settings) on 4 vCPUs (Intel Xeon), summing to 2.9 min.", "Our DFT code, r²SCAN single point, 16 runs (spin-polarised): from 16 s (32 atoms, 100 k-points, light settings) to 4.7 min (32 atoms, 576 k-points) on 16 vCPUs, summing to 17 min.", "Our DFT code, r²SCAN relaxation, 2 runs (16 atoms, spin-polarised): 17 s (196 k-points, 5 steps) and 36 s (864 k-points, 4 steps) on 16 vCPUs (AMD EPYC).", "Our DFT code, r²SCAN single point with band energies (16 atoms, 1,152 k-points, bands at 111 k-points, spin-polarised): 34 s on 16 vCPUs (AMD EPYC).", "Our DFT code, r²SCAN single point with density of states (16 atoms, 98 k-points, 784-point k-mesh for the density of states, spin-polarised): 12 s on 16 vCPUs (AMD EPYC).", "Our DFT code, r²SCAN+SOC single point with density of states (16 atoms, 98 k-points, 784-point k-mesh for the density of states): 47 s on 16 vCPUs (AMD EPYC).", "Together these used 5.4 vCPU-hours."]}}